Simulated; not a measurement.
{"formula": "HfNbFe2", "space_group": "Fm-3m", "property": "relaxed structure and formation energy", "method": {"name": "r²SCAN", "program": "dft", "known_error": "On magnetic metals in our tests, it missed measured formation enthalpies by 0.08 eV per atom and volumes by 2% on average. Its competing phases and elements may have used any of our builds. Put on one zero, their energies agreed within 0.13 meV per atom in nine of ten, but about one magnetic run in fifty ended in another state."}, "notes": ["A learned potential took the relaxation's first steps, and DFT finished it. No distortion of lower symmetry was looked for, except any that an order of spins or orbitals brings, so the crystal may be unstable against one.", "The values with spin–orbit coupling rest on a further run, with no atom moved and the spins started along c. All the others leave it out.", "The hull is built from a list of measured and predicted phases of these elements, in the same method. Most of those were relaxed by a learned potential and then loosely by DFT, which in a few left the potential's cell as it was.", "In our tests the cohesive energies of 22 transition metals missed by 0.4 eV per atom on average, and a compound carries its elements' errors in proportion.", "The states at the Fermi level are averaged over about 0.1 eV.", "The formation energy is relative to hcp Hf, bcc Nb and ferromagnetic bcc Fe.", "Our list of phases has no other structure of this formula, so none was compared.", "r²SCAN puts the magnetic metals Cr, Fe and Co too low in energy beside many of their compounds, so one that has been made can seem unstable, most of all where that element is among its competing phases. In our tests, the formation energies of CoSb, Co₂P, Zr₂Co, HfCo₂, FeGe, FeSi and Cr₃Si lay about 0.1 to 0.2 eV per atom above measured ones, but those of Pt's alloys with Cr or Fe (CrPt₃, FePt, FePt₃ and Fe₃Pt) lay about as far below.", "r²SCAN can give a metal moments that are too large, or that the real one lacks, and can choose the wrong order."], "caution": "Some of these results are doubtful; see the notes after them.", "structure": {"cell": {"a": 6.218}, "sites": [["Hf", "4a", 0, 0, 0], ["Nb", "4b", 0.5, 0.5, 0.5], ["Fe", "8c", 0.25, 0.25, 0.25]], "relaxed_in": "r²SCAN", "before_relaxation": {"source": "a calculated one from the Alexandria database", "space_group": "Fm-3m", "cell": {"a": 6.206}, "sites": [["Hf", "4a", 0, 0, 0], ["Nb", "4b", 0.5, 0.5, 0.5], ["Fe", "8c", 0.25, 0.25, 0.25]]}}, "values": {"formation_energy_eV_per_atom": -0.031, "energy_above_hull_meV_per_atom": 161, "cohesive_energy_eV_per_atom": 5.56, "band_gap_eV": 0.0, "states_at_fermi_level_per_eV_per_atom": 0.65, "unenhanced_sommerfeld_coefficient_mJ_per_K2_per_mol_of_atoms": 1.53, "density_g_per_cm3": 10.58, "volume_Å3_per_atom": 15.02, "magnetic_order": "antiferromagnetic", "kind_of_order_is_decided_in_this_method": true, "net_moment_μB_per_formula_unit": 0.0, "formation_energy_with_spin_orbit_eV_per_atom": -0.04, "band_gap_with_spin_orbit_eV": 0.0, "states_at_fermi_level_with_spin_orbit_per_eV_per_atom": 0.66, "dimensions_of_bonding": 3, "is_polar": false, "nearest_neighbours_Å": {"Hf–Fe": 2.69, "Nb–Fe": 2.69}, "neighbours": {"Hf": "8 Fe at 2.69 Å and 6 Nb at 3.11 Å", "Nb": "8 Fe at 2.69 Å and 6 Hf at 3.11 Å", "Fe": "4 Nb at 2.69 Å, 4 Hf at 2.69 Å and 6 Fe at 3.11 Å"}, "lowest_mixture_of_other_formulas": [{"formula": "HfFe2", "space_group": "Fd-3m", "share_of_atoms": 0.75, "formation_energy_eV_per_atom": -0.256, "structure_is_from": "the Materials Project"}, {"formula": "Nb", "share_of_atoms": 0.25}], "energy_above_that_mixture_meV_per_atom": 161}, "notes_on_the_results": {"notes": ["In its magnetic order, a distortion strains the crystal by up to 1.5%, which is averaged out in the structure that is given."]}, "run_times": {"relaxation_and_ground_state": ["The learned potential PET-OMat, first guess at the structure, which DFT may not use (4 atoms): 8 s on 4 vCPUs (AMD EPYC).", "r²SCAN single point, 2 runs (4 atoms, spin-polarised): 12 s (6×6×6 k-mesh) and 15 s (8×8×8 k-mesh, light settings) on 4 vCPUs (Intel Xeon).", "r²SCAN relaxation, 2 runs (4 atoms, spin-polarised): 14 s (9×9×9 k-mesh, 5 steps) and 40 s (8×8×8 k-mesh, 11 steps) on 4 vCPUs (Intel Xeon).", "r²SCAN relaxation, 4 runs (spin-polarised): from 6 s (8 atoms, 288 k-points, 4 steps) to 37 s (4 atoms, 16×16×16 k-mesh, 10 steps) on 16 vCPUs, summing to 78 s.", "r²SCAN single point, 14 runs (light settings): from 7 s (4 atoms, 8×8×8 k-mesh, spin-polarised) to 28 s (8 atoms, 256 k-points, spin-polarised) on 4 vCPUs (Intel Xeon), summing to 4.0 min.", "r²SCAN single point (8 atoms, 2,048 k-points, spin-polarised): 18 s on 16 vCPUs (AMD EPYC).", "r²SCAN single point with band energies (8 atoms, 2,048 k-points, bands at 186 k-points, spin-polarised): 70 s on 16 vCPUs (Intel Xeon).", "r²SCAN single point with density of states (8 atoms, 245 k-points, 1,960-point k-mesh for the density of states, spin-polarised): 7 s on 16 vCPUs (AMD EPYC).", "r²SCAN+SOC single point with density of states (8 atoms, 245 k-points, 1,960-point k-mesh for the density of states): 21 s on 16 vCPUs (AMD EPYC).", "Together these used 74 vCPU-minutes."]}}